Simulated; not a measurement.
{"formula": "MgHg3Te4", "space_group": "Pmn2_1", "property": "orbital make-up of the electronic states", "method": {"name": "r²SCAN+rVV10, with Löwdin's projections of the states", "program": "our DFT code", "known_error": "In our tests on 61 crystals, our DFT code and VASP agreed within 0.05 eV on a centre and 1 point on a share nine times in ten, but another choice of orbitals often changes a share by 10 to 60% of itself, and typically moves a centre by 0.1 eV, or by 0.3 for an early metal's d and 0.7 for a metal's p."}, "notes": ["Our DFT code projects the states on free atoms' orbitals, made orthogonal by Löwdin's method, and our own script averages over energy, so counts and shares are approximate.", "A shell's centre is the mean energy of the middle 80% of its filled states, over all its element's atoms, and its marks are the means around their 10% and 90% points. Its count includes its share of the bonds, so a formally empty shell has one too.", "Energies are from the valence-band top, and states are counted down to −17 eV. A shell may have gaps between its marks, so its centre is a mean and needn't be a level. Weight in a distant band can pull a mark far out, and the centre too.", "The shares of the highest filled and the lowest empty state are means over any states that are degenerate with them. Those within 0.3 eV can differ, since a flatter band nearby can outweigh that state.", "These states are calculated without spin–orbit coupling, which would split Hg 5d and Te 5p, and could mix or swap the make-up of the band edges.", "The remaining notes are on the crystal's structure and ground state.", "The ground state's band edges weren't searched for again with spin–orbit coupling, so its gap with that may be too wide. The ground state's two gaps alone don't show whether spin–orbit coupling has inverted the bands.", "With spin–orbit coupling a gap in r²SCAN+rVV10 is usually too narrow, unless the bands are inverted, so it needn't be nearer the real one than the gap without."], "caution": "Some of these results are doubtful; see the notes after them.", "values": {"filled_shells": {"Hg 5d": {"electrons_per_atom": 10.0, "centre_eV": -6.82, "lower_mark_eV": -7.1, "upper_mark_eV": -6.1}, "Te 5s": {"electrons_per_atom": 1.9, "centre_eV": -11.07, "lower_mark_eV": -11.5, "upper_mark_eV": -7.6}, "Te 5p": {"electrons_per_atom": 5.0, "centre_eV": -2.18, "lower_mark_eV": -5.4, "upper_mark_eV": -0.8}}, "shares_within_0.3_eV_of_the_valence_band_top_percent": {"Te 5p": 90, "Hg 5d": 7, "the rest": 3}, "shares_within_0.3_eV_of_the_conduction_band_bottom_percent": {"Te 5s": 22, "Te 5p": 20, "Hg 5d": 1, "the rest": 58}, "shares_of_the_highest_filled_state_percent": {"Te 5p": 90, "Hg 5d": 7, "the rest": 2}, "shares_of_the_lowest_empty_state_percent": {"Te 5s": 26, "Te 5p": 9, "the rest": 65}}, "structure": {"cell": {"a": 9.175, "b": 7.948, "c": 7.549}, "sites": [["Mg", "2a", 0, 0.1667, 0], ["Hg", "2a", 0, 0.834, 0.5015], ["Hg", "4b", 0.2501, 0.6662, 0.0017], ["Te", "2a", 0, 0.1676, 0.3693], ["Te", "2a", 0, 0.8371, 0.8761], ["Te", "4b", 0.2475, 0.3315, 0.8764]], "relaxed_in": "r²SCAN+rVV10", "starting_structure": "a calculated one from the Alexandria database"}, "ground_state": {"method": "r²SCAN+rVV10", "program": "our DFT code", "energy_above_hull_meV_per_atom": 18, "magnetic_order": "none"}, "notes_on_the_results": {"notes": ["At the conduction-band bottom the band is so light that few k-points lie near it, so the shares within 0.3 eV of it may be off by 10 points.", "The rest of the states lies in shells that aren't named, such as most elements' outer s, or in no orbital, as between the atoms. At the conduction-band bottom it is so large that the named shells are a poor description. Most metals' empty p shells aren't projected on, so their neighbours' counts and shares take in part of that weight.", "The remaining notes are on the crystal's structure and ground state.", "In r²SCAN+rVV10, a gap as narrow as this crystal's is often half the real one, or less."]}, "run_times": {"this_property": ["Our DFT code, r²SCAN+rVV10 single point with density of states (16 atoms, 4×4×4 k-mesh, 336-point k-mesh for the density of states): 2.0 min on 16 vCPUs (AMD EPYC)."]}}